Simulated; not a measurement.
{"formula": "Pr3Ga3Ge2O10S3", "space_group": "P-62c", "property": "the gap and the moments in a hybrid functional", "method": {"name": "a hybrid functional, starting from the crystal as relaxed in r²SCAN", "program": "dft", "settings": {"hybrid": "B3LYP"}, "run_in": "B3LYP", "as_run": ["The DFT code calculated the crystal as relaxed in r²SCAN, with no atom moved, in B3LYP, which has 20% exact exchange at every range, with parameters fitted to molecules."], "in_general": "Bands and any moments are made self-consistent in the hybrid from the ground state's magnetic order, with atoms held and without spin–orbit coupling. The less a crystal screens, the more exact exchange it needs. In our tests against 125 nonmagnetic solids' measured gaps, HSE06 was mostly nearer where PBE0 gave under 5 eV, which averaged 0.5 too wide. PBE0 was nearer above. Beyond 6.5 eV both fell short. The DFT code gives the levels and the moments, and our own scripts find the band edges among them.", "caveats": ["The 4f electrons of Pr are held in the core, so these bands lack their levels, some of which may really lie inside a gap.", "The starting structure is from Yan et al., Dalton Transactions, 2025, doi:10.1039/d5dt01100k, with one misprinted coordinate corrected.", "Our PAW files hold the 4f electrons of Pr in the core, as those of a trivalent ion, so its 4f moments and levels are left out unless a method treats that shell by name."]}, "notes": ["The DFT code calculated the crystal as relaxed in r²SCAN, with no atom moved, in B3LYP, which has 20% exact exchange at every range, with parameters fitted to molecules.", "The 4f electrons of Pr are held in the core, so these bands lack their levels, some of which may really lie inside a gap."], "values": {"band_gap_by_B3LYP_in_eV": 4.85}, "structure": {"cell": {"a": 10.102, "c": 7.416}, "sites": [["Pr", "6h", 0.0299, 0.3851, 0.25], ["Ga", "6g", 0.8103, 0, 0], ["Ge", "4f", "1/3", "2/3", 0.008], ["O", "2c", "1/3", "2/3", 0.25], ["O", "6g", 0.177, 0, 0], ["O", "12i", 0.1599, 0.5043, 0.536], ["S", "6h", 0.0183, 0.6925, 0.25]], "relaxed_in": "r²SCAN", "starting_structure": "a measured one, from a paper's table"}, "notes_on_the_results": {"notes": ["Band gap (B3LYP): 4.85 eV. Whether it is direct is left open, since the calculated cell is nearly 2 copies of a smaller one, whose bands it folds together. r²SCAN's own gap is 3.73 eV."]}, "run_times": {"this_calculation": ["B3LYP single point with band energies (42 atoms, 12 k-points, bands at 4 k-points): 6.3 min on 16 vCPUs (Intel Xeon)."]}}